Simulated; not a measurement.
{"formula": "NbOI3", "space_group": "C2", "property": "Seebeck coefficient against doping and temperature", "of": {"carriers": "holes"}, "method": {"name": "Boltzmann equation at a constant relaxation time, on HSE06's bands with spin–orbit coupling, as our own script fitted them to its levels and r²SCAN's", "program": "The DFT code and BoltzTraP2 26.3.1", "known_error": "In our tests on 16 doped crystals with gaps under 1 eV in r²SCAN, it missed 66 measured coefficients by 20 μV/K in the median, and nine in ten by under 70. Our checks add no k-points between the lines that a note describes, so a value can occasionally be off by several times what they show, above all where many bands cross near an edge, as in a supercell."}, "notes": ["Each mass is that of one parabolic band with as many holes and the same conductivity or Seebeck coefficient.", "The values without an axis are for grains of all orientations side by side. In so low a symmetry the axes are the conductivity's principal ones, which are found anew at each doping and temperature.", "While one sign of carrier conducts, the coefficient depends on how the relaxation time changes with energy, and not on its length. The second set of values has scattering in proportion to the density of states, which in doped crystals missed measurements by more, nearly always falling short, and sometimes had the wrong sign.", "The highest power factor is sought among the dopings of 10¹⁷ to 10²¹ per cm³ that give the coefficient the carriers' own sign, and leave the Fermi level within 0.5 eV of the gap.", "Doping only moves the Fermi level in the static crystal's bands, which is crude at 10²¹ per cm³. Phonon drag and polarons are left out, and whether the crystal can be so doped or so heated isn't calculated."], "caution": "The crystal's structure or ground state is in some doubt; see the notes after the results.", "structure": {"cell": {"a": 14.592, "b": 3.929, "c": 12.611, "beta": 120.01}, "sites": [["Nb", "4c", 0.1238, 0, 0.1963], ["O", "4c", 0.1176, 0.5421, 0.1869], ["I", "4c", 0.1048, 0.0567, 0.9548], ["I", "4c", 0.1082, 0.0491, 0.3974], ["I", "4c", 0.1671, 0.5501, 0.7093]], "relaxed_in": "r²SCAN+rVV10", "starting_structure": "a calculated one from the Materials Project"}, "values": {"net_doping_per_cm3": [1e+18, 1e+19, 1e+20, 1e+21], "seebeck_coefficient_microvolt_per_K": {"300 K": [578, 384, 203, 40], "600 K": [659, 460, 264, 75], "900 K": [692, 496, 298, 106]}, "seebeck_coefficient_with_scattering_by_density_of_states_microvolt_per_K": {"300 K": [451, 261, 127, 40], "600 K": [600, 403, 221, 58], "900 K": [654, 457, 264, 76]}, "seebeck_coefficient_by_axis_microvolt_per_K": {"best conducting": {"300 K": [591, 395, 209, 41], "600 K": [663, 465, 268, 75], "900 K": [696, 498, 300, 105]}, "second": {"300 K": [556, 363, 182, 41], "600 K": [636, 438, 243, 81], "900 K": [673, 486, 290, 117]}, "third": {"300 K": [513, 320, 170, 23], "600 K": [641, 443, 253, 62], "900 K": [682, 490, 293, 106]}}, "conductivity_over_relaxation_time_1e18_per_ohm_m_s": {"300 K": [0.031, 0.31, 2.9, 23], "600 K": [0.026, 0.26, 2.6, 21], "900 K": [0.023, 0.23, 2.3, 19]}, "conductivity_over_relaxation_time_by_axis_1e18_per_ohm_m_s": {"best conducting": {"300 K": [0.071, 0.71, 7.0, 59], "600 K": [0.065, 0.65, 6.4, 54], "900 K": [0.058, 0.58, 5.7, 48]}, "second": {"300 K": [0.012, 0.12, 1.1, 6.2], "600 K": [0.0085, 0.084, 0.8, 5.9], "900 K": [0.0069, 0.068, 0.66, 5.4]}, "third": {"300 K": [0.0096, 0.09, 0.66, 4.1], "600 K": [0.0059, 0.059, 0.55, 3.8], "900 K": [0.005, 0.049, 0.48, 3.6]}}, "undoped_seebeck_coefficient_microvolt_per_K": {"900 K": 632}, "undoped_seebeck_coefficient_with_scattering_by_density_of_states_microvolt_per_K": {"900 K": 788}, "undoped_seebeck_coefficient_by_axis_microvolt_per_K": {"best conducting": {"900 K": 809}, "second": {"900 K": -72}, "third": {"900 K": 468}}, "undoped_conductivity_over_relaxation_time_1e18_per_ohm_m_s": {"900 K": 0.0021}, "undoped_conductivity_over_relaxation_time_by_axis_1e18_per_ohm_m_s": {"best conducting": {"900 K": 0.0047}, "second": {"900 K": 0.0011}, "third": {"900 K": 0.00051}}, "undoped_carriers_of_each_sign_per_cm3": {"900 K": 7.7e+16}, "fermi_level_below_the_valence_band_top_eV": {"300 K": [-0.09, -0.03, 0.04, 0.18], "600 K": [-0.26, -0.14, -0.02, 0.18], "900 K": [-0.45, -0.27, -0.08, 0.16]}, "conductivity_mass_in_electron_masses": {"300 K": [0.91, 0.92, 0.97, 1.2], "600 K": [1.1, 1.1, 1.1, 1.3], "900 K": [1.2, 1.2, 1.2, 1.5]}, "seebeck_mass_in_electron_masses": {"300 K": [1.9, 2.0, 2.1, 1.3], "600 K": [1.8, 1.8, 1.8, 1.3], "900 K": [1.6, 1.6, 1.6, 1.3]}, "highest_power_factor_over_relaxation_time_1e10_W_per_m_K2_s": {"300 K": 13, "600 K": 22, "900 K": 28}, "doping_at_that_power_factor_per_cm3": {"300 K": 2e+20, "600 K": 3e+20, "900 K": 4e+20}, "seebeck_coefficient_at_that_power_factor_microvolt_per_K": {"300 K": 159, "600 K": 177, "900 K": 181}, "gap_of_these_bands_eV": 1.42}, "ground_state": {"method": "r²SCAN+rVV10", "program": "dft", "energy_above_hull_meV_per_atom": 1, "magnetic_order": "none"}, "notes_on_the_results": {"notes": ["The bands are r²SCAN's, corrected by a fit to HSE06's own levels at 41 k-points. Near the edges the fit misses a point that is left out of it by about 5 meV, on average.", "The bands have a gap of 1.42 eV, against a gap of 0.92 eV in r²SCAN with spin–orbit coupling.", "Within 0.3 eV of their top, the valence bands have maxima at a point near k = (0.12, 0, −0.05) (2 valleys, in one spin–orbit branch), at Γ (one valley, in one spin–orbit branch, 0.03 eV lower) and at Γ (one valley, 0.06 eV lower). Here k is in the reciprocal axes of the conventional cell. Valleys with a barrier of under 15 meV between them count as one. Where the coupling parts the spins, a valley that is named for a point may lie beside it. Where two bands cross, the interpolation can make the crossing look like a valley.", "The sums count the calculated bands' states within 1.2 eV of the band edges, with BoltzTraP2's limit on the Fermi function's argument (fd._FD_XMAX) set to 60. For the second set, our script finds the mean squared velocity at each energy in bins of 0.005 meV, on up to eight randomly shifted k-meshes.", "BoltzTraP2 interpolated the bands from 645 k-points that symmetry leaves distinct, and misses further points near the edges by about 1 meV. The crystal's lattice planes lie up to 10.9 Å apart, so each k-point near a band edge was put on a line of 12 across the zone, at right angles to those planes. As a check, the sums were repeated with lines of half as many, and with a Fourier series that is smoother from one line to the next, each time with other random shifts. That changes the given tables of Seebeck coefficients and conductivities by 2% or less, with a coefficient's size taken as at least 86 μV/K and at most 500.", "The undoped values hang on the gap, and the coefficient above all on the assumption that electrons and holes have the same relaxation time. At 900 K they hold only for a perfect crystal, since a real one's defects can outnumber so few carriers. At 300 and 600 K so few carriers cross the gap that they aren't given.", "The remaining notes are on the crystal's structure and ground state.", "At its size, the gap in r²SCAN+rVV10 is typically 20 to 40% too narrow, by our tests, and can be under half the real one."]}, "run_times": {"this_property": ["r²SCAN single point, 2 runs (10 atoms): 9 s (36 k-points) and 31 s (135 k-points) on 4 vCPUs (AMD EPYC).", "r²SCAN single point with band energies (10 atoms, 36 k-points, bands at 100 k-points): 16 s on 16 vCPUs (AMD EPYC).", "r²SCAN single point with band energies (10 atoms, 36 k-points, bands at 45 k-points): 26 s on 4 vCPUs (AMD EPYC).", "r²SCAN+SOC single point with band energies, 8 runs (10 atoms, 36 k-points): from 20 s (bands at 11 k-points) to 2.1 min (bands at 85 k-points) on 16 vCPUs (Intel Xeon), summing to 8.6 min.", "Gaussian-process model of a hybrid's correction to the bands, 3 runs: 4 to 6 s each on 4 vCPUs (AMD EPYC), summing to 15 s.", "HSE06+SOC single point with band energies, 3 runs (10 atoms, 24 k-points, light settings): from 74 s (bands at 9 k-points) to 5.3 min (bands at 12 k-points) on 32 vCPUs, summing to 9.3 min.", "r²SCAN+SOC single point with band energies, 3 runs (10 atoms, 36 k-points): from 40 s to 57 s (both of those: bands at 80 k-points) on 16 vCPUs (Intel Xeon), summing to 2.5 min.", "BoltzTraP2, band interpolation and Boltzmann transport, 3 runs (10 atoms, 28 bands): from 18 s to 27 s (both of those: 645 irreducible k-points) on 4 vCPUs (AMD EPYC), summing to 65 s.", "BoltzTraP2, band interpolation and search for valleys (10 atoms, 28 bands, 412 irreducible k-points): 4 s on 4 vCPUs (AMD EPYC).", "Together these used 8.2 vCPU-hours."]}}